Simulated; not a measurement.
{"formula": "Ba4GeSiS8", "space_group": "Pmc2_1", "property": "piezoelectric response", "method": {"name": "r²SCAN+rVV10, from the Berry phases and stresses of strained cells, the Born charges and the vibrations at Γ, at 0 K, with the response to a field in r²SCAN", "program": "dft", "known_error": "In our tests of r²SCAN on three crystals like wurtzite, d₃₃ was 2 to 20% from the measured one, and a soft crystal's coefficients, or those whose electrons' and atoms' parts largely cancel, can be much further off."}, "notes": ["The coefficients are the independent ones of one domain, in Voigt's notation, with x along a and y in the plane of a and b. e is for a held strain, and d for a free crystal. Both change sign in the inverted crystal.", "The remaining notes are on the crystal's structure and ground state.", "The gap in r²SCAN+rVV10 is typically 20 to 30% too narrow, by our tests."], "caution": "Some of these results are doubtful; see the notes after them.", "values": {"largest_longitudinal_e_C_per_m2": 0.05, "largest_longitudinal_d_pC_per_N": 1.4, "largest_shear_d_pC_per_N": 4.5, "size_of_hydrostatic_d_pC_per_N": 0.3, "largest_longitudinal_g_mV_m_per_N": 12.5, "largest_thickness_coupling_k2_percent": 0.0, "largest_shear_thickness_coupling_k2_percent": 0.2, "largest_clamped_film_e31f_C_per_m2": 0.08, "largest_harvesting_figure_GPa": 0.05, "e_C_per_m2": {"e15": -0.01, "e24": 0.06, "e31": 0.01, "e32": -0.04, "e33": 0.04}, "d_pC_per_N": {"d15": -0.3, "d24": 4.5, "d31": 0.1, "d32": -1.5, "d33": 1.0}, "elastic_constants_GPa": {"C11": 83.6, "C12": 19.2, "C13": 28.8, "C22": 50.6, "C23": 32.1, "C33": 82.0, "C44": 14.0, "C55": 23.7, "C66": 8.4}}, "structure": {"cell": {"a": 6.797, "b": 12.151, "c": 8.944}, "sites": [["Ba", "2a", 0, 0.0796, 0], ["Ba", "2a", 0, 0.3285, 0.3545], ["Ba", "2b", 0.5, 0.1569, 0.6138], ["Ba", "2b", 0.5, 0.4207, 0.9607], ["Ge", "2a", 0, 0.3256, 0.7518], ["Si", "2b", 0.5, 0.1742, 0.2118], ["S", "2a", 0, 0.1539, 0.6685], ["S", "2a", 0, 0.3478, 0.9954], ["S", "2b", 0.5, 0.1542, 0.9765], ["S", "2b", 0.5, 0.3389, 0.2894], ["S", "4c", 0.2469, 0.1003, 0.3036], ["S", "4c", 0.2659, 0.3944, 0.6524]], "relaxed_in": "r²SCAN+rVV10", "starting_structure": "a calculated one from the Materials Project"}, "ground_state": {"method": "r²SCAN+rVV10", "program": "dft", "energy_above_hull_meV_per_atom": 10, "magnetic_order": "none"}, "notes_on_the_results": {"notes": ["The longitudinal e is largest in size along (x, y, z) = (0.00, 0.63, 0.78), at +0.05 C/m². Of that, −0.01 comes from the electrons with the atoms held, and +0.06 from the atoms' shifts, to which the vibration at 265 cm⁻¹ (84% S and 15% Si, by kinetic energy) gives +0.04.", "A plate's most nearly longitudinal thickness vibration has a coupling k² of under 0.1%, however the plate is cut. A shear thickness vibration's k² is up to 0.2%, with the normal along b. Its motion is along (x, y, z) = (0.00, 0.00, 1.00), with an e of 0.06 C/m² in size and a stiffness at zero field of 14.0 GPa. The static permittivity along that normal is 13.3.", "In a film that its substrate holds in the plane, the transverse coefficient e₃₁,f, which is the charge on its faces for a stretch in the plane, is up to 0.08 C/m² in size, with the film's normal along (x, y, z) = (0.00, 0.79, 0.62). With that normal, e₃₁,f is −0.08 C/m² for a stretch along (x, y, z) = (0.00, −0.62, 0.79), against −0.01 for one across that. Of the −0.08, +0.02 comes from the electrons with the atoms held, and −0.10 from the atoms' shifts, to which the vibration at 528 cm⁻¹ (62% Si and 38% S, by kinetic energy) gives −0.07. The harvesting figure e₃₁,f²/ε is up to 0.05 GPa, with the normal along (x, y, z) = (0.00, 0.78, 0.63), where the film's relative permittivity is 13.1.", "In size, the largest longitudinal d is 1.4 pC/N, along (x, y, z) = (0.00, 0.71, 0.70). The largest voltage coefficient g of a plate with electrodes on its faces, which is d over the free crystal's permittivity, both along its normal, is 12.5 mV m/N, along (x, y, z) = (0.00, 0.69, 0.72). The largest shear coefficient of any cut is 4.5 pC/N in size, with the field along b, and the shear in a plane that contains the field. The hydrostatic coefficient, which is the polarisation that an equal pressure on all sides gives, is 0.3 pC/N in size. For a field along the polar axis, in whichever sense gives the larger result, the least of the three principal strain coefficients is −1.0 pC/N.", "No total e here reaches 0.1 C/m², and two programs' values can differ by 0.02 C/m², so e and the figures that follow from it are rough."]}, "run_times": {"this_property": ["r²SCAN+rVV10 finite-difference Γ-point phonons with their ground state (28 atoms, 24 k-points): 14 min on 16 vCPUs (Intel Xeon).", "r²SCAN DFPT permittivity and Born charges with their ground state (28 atoms, 24 k-points, further k-points of its own for the field's response): 1.9 min on 16 vCPUs (Intel Xeon).", "r²SCAN+rVV10 single point with Berry-phase polarisation (28 atoms, 24 k-points): 92 s on 4 vCPUs (Intel Xeon).", "r²SCAN+rVV10 single point with Berry-phase polarisation, 6 runs (28 atoms, 24 k-points): 10 to 34 s each on 16 vCPUs, summing to 2.3 min.", "Together these used 5.0 vCPU-hours."]}}